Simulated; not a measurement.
{"formula": "Sc2RhSi3", "space_group": "Cm", "property": "Bader charges", "method": {"name": "r²SCAN, with Bader's analysis of the density", "program": "our DFT code", "known_error": "In our tests on over 100 crystals, our DFT code's and VASP's mean charges of an element differed by 0.01 e in the median, and by about 0.3 e at most, in perchlorates, where our DFT code's match a calculation with all the electrons."}, "notes": ["Sites are numbered by element in the order of the structure's list, and are given only where an element's atoms differ by 0.05 e or more.", "A Bader charge is not an oxidation state: in a salt it's usually smaller, and in an alloy it also counts how the atoms share the space.", "Our own script averages the atoms' charges, and gives any maximum of the density on a bond between two like atoms of a non-metal or metalloid to those atoms.", "Electrons between the atoms, as in an electride, count as an atom's unless the density has a maximum there."], "caution": "The crystal's structure or ground state is in some doubt; see the notes after the results.", "values": {"mean_charges_e": {"Sc": 1.53, "Rh": -1.59, "Si": -0.49}, "charges_of_unlike_sites_e": {"Si1": -0.63, "Si2": -0.57, "Si3": -0.28}, "mean_basin_volumes_Å3": {"Sc": 10.9, "Rh": 21.3, "Si": 17.8}}, "structure": {"cell": {"a": 9.611, "b": 4.107, "c": 6.472, "beta": 130.96}, "sites": [["Sc", "2a", 0, 0, 0], ["Sc", "2a", 0.1059, 0, 0.6018], ["Rh", "2a", 0.3812, 0, 0.5634], ["Si", "2a", 0.3849, 0, 0.189], ["Si", "2a", 0.6923, 0, 0.9664], ["Si", "2a", 0.7168, 0, 0.4005]], "relaxed_in": "r²SCAN", "starting_structure": "a calculated one from the Alexandria database"}, "ground_state": {"method": "r²SCAN", "program": "our DFT code", "energy_above_hull_meV_per_atom": 95, "magnetic_order": "none"}, "notes_on_the_results": {"notes": ["The remaining notes are on the crystal's structure and ground state.", "Another structure of this formula, one built by analogy in space group P6_3/mmc, lies 52 meV per atom below the crystal."]}, "run_times": {"this_property": ["Our DFT code, r²SCAN single point with Bader charges (6 atoms, 1,008 k-points): 60 s on 4 vCPUs (Intel Xeon)."]}}